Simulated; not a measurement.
{"fragment": "PF2", "formula": "PF2", "face": "NiSi(010)", "about": "Part of a network of reactions for the thermal atomic layer deposition of NiSi on itself. The slab was cut from the crystal at rev-vdW-DF2's lattice (a = 5.156, b = 3.364, c = 5.600 Å), and is 6.7 Å thick, with its lowest 40% of atoms held and Ni and Si outermost. In rev-vdW-DF2 its surface energy is 16% above that of the lowest face that was tried, (111), at chemical potentials midway between those of the film's equilibria with its two neighbouring solids. In rev-vdW-DF2's tests of this slab with Cl, CO and an adatom, a finer k-mesh than the energies' moved an energy of adsorption by up to 0.01 eV (0.9%), a wider cell (where the site was the same) by 0.05 eV (3.9%), and more held layers by 0.03 eV (2.3%), where the percentages are of those energies' mean size. Large adsorbates in the wide cell also shift the top atoms sideways, by up to 0.5 Å, which those tests don't cover. ", "method": "Plane-wave PAW DFT. rev-vdW-DF2 made the structures and vibrations, from starts that learned potentials proposed, and r²SCAN+rVV10, optB88-vdW and RPBE are single points on those structures. optB88-vdW is close kin to rev-vdW-DF2, so their agreement shows little, and RPBE has no dispersion, so it binds large fragments too weakly. A star marks what is adsorbed. Each fragment is alone in its cell on a clean face, where a film that grows is crowded and rough. Energies are electronic, with no zero-point energy unless they say so. The slab is Ni40Si40, with its lowest 32 atoms held, in a cell of 1.16 nm² by 22.5 Å, with a dipole correction. Its k-mesh is 2×2 shifted for structures and 3×3 shifted for energies, which are extrapolated from a Gaussian smearing of 0.2 eV. Each energy had a search for lower electronic states. rev-vdW-DF2's also tested for a magnet, and the other methods have spin only where it found one. Free molecules and solids were relaxed in rev-vdW-DF2 too, in cells and meshes of their own, and each method has one cutoff for them and the slab. Atoms count as bonded within 1.22 times the sum of their covalent radii plus 0.1 Å, and hollows of different stacking aren't told apart. Wavenumbers are with the slab held still, so by the reduced mass the stretch of a bond to one of its atoms is too low, by up to about half where that atom is much the lighter.", "search": "The learned potential PET-MAD relaxed 112 starts, which were made by docking it at random sites. It then tried 64 changes to the lowest. Another learned potential relaxed 144 more starts. DFT relaxed 5 of the proposed structures.", "known_errors": ["Against 9 binding energies of H, O and small molecules on Ru, Rh and Ir, derived from measurements, the mean absolute error was 0.33 eV (29% of the mean size) in rev-vdW-DF2, 0.49 (43%) in r²SCAN+rVV10, 0.33 (29%) in optB88-vdW and 0.29 (25%) in RPBE. In rev-vdW-DF2, all of them were too strong. RPBE's error is mostly that of NH₃ and two alkanes, which it binds too weakly or not at all. In rev-vdW-DF2, 7 differences between them of over 0.2 eV (0.61 on average) were 25% off, and 100% had the right sign. So rev-vdW-DF2 missed our pass mark (0.2 eV and 25%, with differences under 50% off and 85% right in sign). Trends between faces are barely tested. No measured case had a halogen, a precursor or a large ligand, or was on Mo or a compound.", "A random 75 early fragments were searched again, about three times as hard and from another seed. In rev-vdW-DF2 that found a state over 0.1 eV lower (3% of a mean formation energy) in 6 of them, by at most 0.8 eV. The larger ones among them had had about 50 to 65 starts on PET-MAD, where later ones have 112."], "first_starts_that_became_something_else_on_PET-MAD": {"PF* + F*": 32, "2 F* + P*": 3}, "formation_energy_eV": {"reaction": "2 HF(g) + PH3(g) → PF2* + 2.5 H2(g)", "rev-vdW-DF2": -1.94, "r²SCAN+rVV10": -2.13, "optB88-vdW": -1.99, "RPBE": -1.16, "range": "0.97 eV, 54% of their mean size (0.19 eV without RPBE)", "signs": "agree"}, "in_rev-vdW-DF2": {"bonded": "P to 1 Ni and 1 Si", "bonds_to_the_slab_Å": {"P2–Ni(s)": [2.18], "P2–Si(s)": [2.33]}, "own_bonds_Å": {"F1–P2": 1.61, "P2–F3": 1.62}, "bader_charge_e": -0.47, "bader_charges_e": {"F1": -0.8, "P2": 1.13, "F3": -0.8}, "work_function_eV": {"clean": 5.01, "with_it": 5.21}, "d_band_centre_of_the_bonded_atoms_when_clean_eV": -1.77, "largest_move_of_a_slab_atom_Å": 0.22, "wavenumbers_cm-1": "68 113 137 168 176 369 388 735 756", "poses_and_their_eV_above_it_on_the_structures_mesh": [["P to 1 Ni and 1 Si", 0.0], ["P to 2 Si", 0.19], ["P to 2 Ni and 1 Si", 0.24]], "structure_Å": "F1 0.00 0.00 2.67; P2 -0.14 -1.10 1.51; F3 -0.68 -2.26 2.50; Si(s) -1.93 -0.72 0.05; Ni(s) 1.46 -1.64 0.12"}, "run_times": ["a search for a fragment's poses with the learned potential PET-MAD (83 atoms): 624 s on 16 vCPUs (AMD EPYC).", "relaxations with a learned potential, and not DFT (83 atoms): 18 s on one shared H100.", "rev-vdW-DF2 relaxation of a slab, 6 runs (80 to 83 atoms): 40 to 110 s each on 16 vCPUs (AMD EPYC, Intel Xeon).", "rev-vdW-DF2 single point on a slab, with a search for lower electronic states, 3 runs (80 to 83 atoms): 25 to 437 s each on 16 vCPUs (AMD EPYC, Intel Xeon).", "r²SCAN+rVV10 single point on a slab, with a search for lower electronic states, 2 runs (80 to 83 atoms): 111 to 243 s each on 16 vCPUs (AMD EPYC, Intel Xeon).", "optB88-vdW single point on a slab, with a search for lower electronic states, 2 runs (80 to 83 atoms): 46 to 48 s each on 16 vCPUs (AMD EPYC, Intel Xeon).", "RPBE single point on a slab, with a search for lower electronic states, 2 runs (80 to 83 atoms): 28 to 117 s each on 16 vCPUs (AMD EPYC, Intel Xeon).", "rev-vdW-DF2 force constants of an adsorbate by finite differences in the DFT code (83 atoms): 248 s on 16 vCPUs (AMD EPYC)."]}